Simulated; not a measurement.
{"film": "amorphous TiSi₂O₆", "guest": "Cs", "charge": "+1", "method": "Plane-wave PAW DFT in our DFT code, at Γ, in fixed periodic cells with one added atom of the guest. Many starts were proposed by a learned potential, and r²SCAN found every structure here, with a cutoff of 330 eV, coarse grids and a held total spin. Energies are single points at those structures, with a free spin and the program's search for lower electronic states, in r²SCAN, r²SCAN+rVV10 and PBEsol at 570 eV, and in HSE06 and DD-PBE0 at 510 eV. (The cutoffs are smooth, and the program's warnings quote their upper ends, 10% higher.) Another method may prefer another site, spin or path than r²SCAN's. DD-PBE0 is PBE0 with 1/ε∞ of exact exchange, here 0.37. A full shell with a wide gap was tested for a magnetic state only in r²SCAN. There is no spin–orbit coupling, and no thermal or zero-point term. A cell's highest filled and lowest empty Kohn–Sham levels are given where they lie at the guest, shifted for its images, which can put them outside the gap.", "cells": "The film is modelled by 5 periodic cells, with no surface, which were chosen from 8 for a low energy and a wide gap. They were quenched from the melt, with springs to keep hot anions from pairing: 3 by the learned potential NEP89, under 1 GPa, at a median of about 10 K/ps and 2 by the learned potential PET-MAD-S 1.6 at a median of about 300 K/ps. The learned potential PET-MAD-S 1.6 then annealed each briefly and kept whichever of 210 or more local disturbances lowered it, and r²SCAN+rVV10 relaxed it to zero stress. This record uses 2 of them.", "check_against_measurements": "This film and charge haven't been checked. In the method's main check, which it missed, singly charged ions' barriers in SiO₂ and As₂Se₃ were about a quarter too low. Six looser comparisons were from 56% too low to 31% too high, and four disputed or doubtful measurements were missed by factors of 2 to 9.", "known_errors": "Cells' barriers scatter by a median 21% of their mean. A missed chain leaves a barrier too high, and a missed site too low. Searched twice as hard from another seed, 11 barriers under 2.8 eV moved by a mean of 7% (37% at worst). Higher ones are usually too high: 11 moved by a mean of 12% (39% at worst), mostly downwards. The RPA, at r²SCAN's structures, differed from 113 full shells' barriers by a mean of 4%, and VASP's r²SCAN from 14 barriers by 1%. In cells four times as large, 9 barriers at charge +1 moved by a mean of 1.4%, and 3 other saddles weren't found again. Real films have rarer and deeper traps, and other defects, than a few small cells do.", "film_alone": {"atoms_in_a_cell": {"O": 72, "Si": 24, "Ti": 12}, "density_g_per_cm3": 2.47, "r²SCAN_permittivity_at_Γ_as_a_median_of_three_cells": {"static": 5.7, "optical": 2.7}, "gap_at_Γ_eV": {"r²SCAN": 3.78, "r²SCAN+rVV10": 3.78, "PBEsol": 3.38, "HSE06": 5.08, "DD-PBE0": 7.1}}, "definitions": "A cell's barrier is the highest top on the lowest chain of hops found that takes the guest from its lowest site to a site at least 10 Å away, and counts from the lowest site. The search, in r²SCAN, pulled the guest from the low sites in many directions, ran elastic bands between some of them, converged the saddles that mattered, and relaxed to both sides of each. The other methods were run only at the first site and r²SCAN's one or two highest tops, so they can miss their own highest. It's that atom's own barrier, with no field and no other defect. The charge is the whole cell's, and the barrier has no correction for its images. The film's strain energy is that of its atoms as they stand, with the guest taken away, over the untouched film. Its lasting change compares the last site with the first, each emptied and relaxed. Two of the film's atoms count as bonded up to 0.33 Å over their covalent radii's sum, unless both are Si, Ge, B or P and they share two or more N, O or C neighbours. A bond is listed as broken or made only if their distance also changes by over 0.5 Å, and a metal's contacts with metals, Si or Ge aren't listed.", "this_charge's_mean_energy_over_the_stablest_at_mid-gap_eV": {"r²SCAN": 0.0, "HSE06": 0.0}, "mean_barrier_eV": {"r²SCAN": 2.5, "r²SCAN+rVV10": 2.46, "PBEsol": 2.18, "HSE06": 2.56, "DD-PBE0": 2.58}, "methods_spread_percent_of_r²SCAN's": 16, "methods_agree_on_the_cells'_order": true, "rates": {"about": "log₁₀ of the rate a second of such a move, from each method's mean barrier, with an assumed prefactor of 10¹³ a second, no field, and the film and the charge unchanged. An error of 0.2 eV is 1.5 powers of ten at 400 °C.", "100 °C": {"r²SCAN": -20.8, "r²SCAN+rVV10": -20.2, "PBEsol": -16.4, "HSE06": -21.6, "DD-PBE0": -21.8, "r²SCAN's_slowest_and_fastest_cells": [-25.9, -15.5]}, "400 °C": {"r²SCAN": -5.7, "r²SCAN+rVV10": -5.4, "PBEsol": -3.3, "HSE06": -6.2, "DD-PBE0": -6.3, "r²SCAN's_slowest_and_fastest_cells": [-8.6, -2.8]}}, "by_cell": {"cell 1": {"search": "3 paths that a learned potential proposed, 208 pulls and 12 bands met 43 sites and 33 converged saddles, in 10,417 force calls, of which the last 4,739 gained little or nothing.", "barrier_eV": {"r²SCAN": 2.88, "r²SCAN+rVV10": 2.86, "PBEsol": 2.53, "HSE06": 2.86, "DD-PBE0": 2.89}, "r²SCAN": {"lowest_site": {"film's_bonds_changed": {"made": {"Ti–O": 1}}, "neighbours_Å": "O 3.02, O 3.19, O 3.19, O 3.20, O 3.21, O 3.25, O 3.29, O 3.32, O 3.40, O 3.43, O 3.44, O 3.50", "guest's_Bader_charge_e": 0.91, "cell's_moment_μB": 0, "film's_strain_energy_eV": 0.2, "atoms_within_3.6_Å_of_the_guest_xyz": "O -2.16 1.82 1.06; O 1.91 -2.37 0.95; O -1.88 -0.20 -2.57; O 2.51 -0.02 1.99; O -0.88 0.64 3.03; O -1.52 -2.85 0.42; O -0.48 -1.91 2.64; O 0.61 -3.02 -1.23; O 0.39 1.65 -2.94; O 2.09 2.43 1.22; O 2.64 1.32 -1.76; O 0.96 3.22 -0.99"}, "highest_top": {"distance_from_the_lowest_site_Å": 6.1, "film's_bonds_changed_since_then": {"broken": {"Ti–O": 2}, "made": {"Ti–O": 1}}, "neighbours_Å": "O 2.70, O 2.80, O 2.82, O 2.86, O 2.87, O 2.88, O 2.90, O 3.51", "guest's_Bader_charge_e": 0.86, "cell's_moment_μB": 0, "film's_strain_energy_eV": 1.19, "atoms_within_3.6_Å_of_the_guest_xyz": "O -1.70 2.03 -0.54; O 1.54 -2.31 0.36; O 1.98 0.20 2.00; O -0.65 -2.29 -1.58; O -2.53 -0.39 -1.29; O 2.84 -0.35 -0.27; O 0.36 2.67 1.09; Si 2.56 -1.25 1.18; Si -2.26 1.13 -1.79; Si -2.24 -1.99 -1.20; O -1.10 1.04 -2.95; Si -0.96 3.23 0.28; Ti 1.92 2.13 1.90; O -2.38 -2.48 0.34; O -0.61 -0.93 3.33; Ti 0.67 -3.36 -0.84"}, "hops": [{"top_eV": 1.96, "neighbours_at_the_top_Å": "O 2.77, O 2.80, O 2.82, O 3.00, O 3.06, O 3.25, O 3.46", "next_site_eV": 0.11, "neighbours_there_Å": "O 3.00, O 3.01, O 3.20, O 3.35, O 3.38, O 3.48, O 3.53, O 3.66, O 3.70", "guest_moves_Å": 5.8, "film's_largest_move_Å": 0.2}, {"top_eV": 0.29, "neighbours_at_the_top_Å": "O 2.99, O 3.02, O 3.17, O 3.31, O 3.33, O 3.33, O 3.52", "next_site_eV": 0.03, "neighbours_there_Å": "O 3.00, O 3.02, O 3.20, O 3.30, O 3.41, O 3.47, O 3.55", "guest_moves_Å": 0.3, "film's_largest_move_Å": 1.4, "lesser_sites_passed": 2}, {"top_eV": 2.88, "neighbours_at_the_top_Å": "O 2.70, O 2.80, O 2.82, O 2.86, O 2.87, O 2.88, O 2.90, O 3.51", "next_site_eV": 1.56, "neighbours_there_Å": "O 2.79, O 2.81, O 2.90, O 2.93, O 2.94, O 2.96, O 2.98, O 3.11, O 3.50", "guest_moves_Å": 6.1, "film's_largest_move_Å": 0.8, "lesser_sites_passed": 2}, {"top_eV": 2.61, "neighbours_at_the_top_Å": "O 2.58, O 2.76, O 2.83, O 2.83, O 2.94, O 3.21, O 3.28, O 3.52, O 3.67", "next_site_eV": 0.0, "neighbours_there_Å": "O 3.02, O 3.19, O 3.19, O 3.20, O 3.21, O 3.25, O 3.29, O 3.32, O 3.40, O 3.43, O 3.44, O 3.50", "guest_moves_Å": 5.3, "film's_largest_move_Å": 0.7, "lesser_sites_passed": 1}], "film's_bonds_changed_at_the_end": "none", "lasting_change_in_the_film_eV": 0.0}}, "cell 2": {"search": "272 pulls and 9 bands met 19 sites and 12 converged saddles, in 8,581 force calls, of which the last 3,649 gained little or nothing.", "barrier_eV": {"r²SCAN": 2.11, "r²SCAN+rVV10": 2.05, "PBEsol": 1.83, "HSE06": 2.27, "DD-PBE0": 2.27}, "r²SCAN": {"lowest_site": {"film's_bonds_changed": "none", "neighbours_Å": "O 3.08, O 3.19, O 3.20, O 3.25, O 3.41, O 3.42, O 3.45, O 3.52", "guest's_Bader_charge_e": 0.93, "cell's_moment_μB": 0, "film's_strain_energy_eV": 0.22, "atoms_within_3.6_Å_of_the_guest_xyz": "O -0.45 -0.76 2.95; O 1.16 2.97 0.06; O 0.27 -0.68 -3.12; O 3.24 0.25 -0.24; O 0.15 -3.11 1.38; O -1.23 1.55 -2.79; O 1.00 1.52 2.93; O -3.22 1.30 0.58"}, "highest_top": {"distance_from_the_lowest_site_Å": 4.0, "film's_bonds_changed_since_then": {"made": {"Ti–O": 2}}, "neighbours_Å": "O 2.60, O 2.75, O 3.03, O 3.08, O 3.09, O 3.22, O 3.61", "guest's_Bader_charge_e": 0.9, "cell's_moment_μB": 0, "film's_strain_energy_eV": 1.47, "atoms_within_3.6_Å_of_the_guest_xyz": "O -1.81 -0.71 1.73; O 2.07 1.66 -0.74; O -0.18 -2.19 -2.09; O 1.47 -0.27 -2.69; O -2.29 -1.98 -0.62; Si 2.61 0.49 -1.78; O -0.41 1.39 2.87; Si -1.80 -2.00 -2.13; O 3.23 -0.77 -0.99"}, "hops": [{"top_eV": 2.11, "neighbours_at_the_top_Å": "O 2.60, O 2.75, O 3.03, O 3.08, O 3.09, O 3.22, O 3.61", "next_site_eV": 0.67, "neighbours_there_Å": "O 2.92, O 2.95, O 3.02, O 3.10, O 3.12, O 3.14, O 3.19, O 3.26, O 3.33, O 3.40, O 3.58", "guest_moves_Å": 5.7, "film's_largest_move_Å": 0.5, "lesser_sites_passed": 3}, {"top_eV": 1.0, "neighbours_at_the_top_Å": "O 2.72, O 2.79, O 2.85, O 3.20, O 3.27", "next_site_eV": 0.05, "neighbours_there_Å": "O 3.02, O 3.16, O 3.30, O 3.31, O 3.31, O 3.53, O 3.54, O 3.55, O 3.58", "guest_moves_Å": 4.3, "film's_largest_move_Å": 0.5}, {"top_eV": 1.89, "neighbours_at_the_top_Å": "O 2.94, O 3.18, O 3.23, O 3.23, O 3.28, O 3.43, O 3.43, O 3.58, O 3.64", "next_site_eV": 1.51, "neighbours_there_Å": "O 2.95, O 3.18, O 3.21, O 3.22, O 3.30, O 3.42, O 3.44, O 3.50, O 3.54", "guest_moves_Å": 0.7, "film's_largest_move_Å": 1.5}], "film's_bonds_changed_at_the_end": {"broken": {"Ti–O": 5}, "made": {"Ti–O": 3}}, "lasting_change_in_the_film_eV": 1.39}}}, "doubts": ["Some of these results are doubtful; see the notes after them."], "notes_on_the_results": {"doubts": ["In cell 2 the guest leaves the film damaged, so a lower way probably exists, which may be a collective one."]}, "run_times": ["further relaxations at one charge, in r²SCAN at the searches' cutoff, in our DFT code, 2 runs (109 atoms): 53 to 56 s each on one H100.", "a stretch of the search for hops, in r²SCAN at the searches' cutoff, in our DFT code, 4 runs (109 atoms): 340 to 707 s each on one H100.", "searches for saddles and their ends with a learned potential, and not DFT, 2 runs (109 atoms): 138 to 210 s each on one shared H100.", "saddles from proposed paths, in r²SCAN at the searches' cutoff, in our DFT code (109 atoms): 73 s on one H100.", "single points in r²SCAN, with the search for lower states, in our DFT code, 7 runs (108 to 109 atoms): 111 to 480 s each on 8 vCPUs (AMD EPYC 9755).", "single points in r²SCAN, then r²SCAN+rVV10, then PBEsol, with the search for lower states, in our DFT code, 4 runs (109 atoms): 135 to 153 s each on 8 vCPUs (AMD EPYC 9755).", "single points in HSE06, then DD-PBE0, with the search for lower states, in our DFT code, 4 runs (109 atoms): 16 to 18 s each on one H100.", "relaxations of the film with the guest taken out, in r²SCAN at the searches' cutoff, in our DFT code, 2 runs (108 atoms): 171 to 192 s each on 4 vCPUs (AMD EPYC 9755).", "bands that could complete a lower chain, in r²SCAN at the searches' cutoff, in our DFT code (109 atoms): 20 s on one H100."]}